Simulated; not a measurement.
{"formula": "V4CrGa", "space_group": "C2/m", "property": "magnetic ground state among collinear orders", "method": {"name": "r²SCAN", "program": "dft", "known_error": "On metals of V to Ni other than oxides and halides in our tests, it told rightly whether a magnet has a net moment or is an antiferromagnet in 82 of 96, made strong magnets' net moments 14% too large on average, and gave moments to 13 of 22 that have no magnetic order. Its competing phases and elements may have used any of our builds. Put on one zero, their energies agreed within 0.13 meV per atom in nine of ten, but about one magnetic run in fifty ended in another state."}, "notes": ["The moments are spins alone, and a site's is that within a sphere whose radius is about 0.4 of its atom's shortest bond.", "A label such as V1 counts that element's sites, in the structure's order.", "r²SCAN puts the magnetic metals Cr, Fe and Co too low in energy beside many of their compounds, so one that has been made can seem unstable, most of all where that element is among its competing phases.", "Plain r²SCAN's moments in the antiferromagnetic metals that we tested were about right where the measured ones are large, but 1 to 2 μB too high where those are about 2 μB or less. Plain r²SCAN also gives moments, small or large, to many metals that have no magnetic order."], "caution": "Some of these results are doubtful; see the notes after them.", "values": {"magnetic_order": "antiferromagnetic", "kind_of_order_is_decided_in_this_method": true, "net_moment_μB_per_formula_unit": 0.0, "site_moments_μB": {"V1": [1.12, -1.12], "V2": [0.81, -0.81], "Cr": [1.97, -1.97]}, "list_of_orders": [{"order": "the ground state's order (spins opposed in none of the V1–V1 pairs at 2.52 Å, all of the Cr–V1 pairs at 2.55 Å and half of the V1–V2 pairs at 2.56 Å)", "energy_meV_per_magnetic_atom": -30}, {"order": "spins opposed in none of the V1–V1 pairs at 2.52 Å, all of the Cr–V1 pairs at 2.55 Å and none of the V1–V2 pairs at 2.56 Å (0.4 to 0.9 μB on V)", "energy_meV_per_magnetic_atom": 0}, {"order": "spins opposed in none of the V1–V1 pairs at 2.52 Å, none of the Cr–V1 pairs at 2.55 Å and all of the V1–V2 pairs at 2.56 Å (0.2 to 0.8 μB on V and 1.0 μB on Cr)", "energy_meV_per_magnetic_atom": 20}, {"order": "spins opposed in all of the V1–V1 pairs at 2.52 Å, all of the Cr–V1 pairs at 2.55 Å and all of the V1–V2 pairs at 2.56 Å (0.5 to 0.8 μB on V)", "energy_meV_per_magnetic_atom": 21}]}, "structure": {"cell": {"a": 9.095, "b": 4.212, "c": 5.209, "beta": 125.79}, "sites": [["V", "4i", 0.325, 0, 0.4962], ["V", "4i", 0.3412, 0, 0.0225], ["Cr", "2a", 0, 0, 0], ["Ga", "2c", 0, 0, 0.5]], "relaxed_in": "r²SCAN", "starting_structure": "a calculated one from the Alexandria database"}, "ground_state": {"method": "r²SCAN", "program": "dft", "energy_above_hull_meV_per_atom": 115}, "notes_on_the_results": {"notes": ["By their coarse meshes of k-points, the list's energies can be several meV off.", "Spins are parallel out to 2.52 Å, and opposed in all of the Cr–V1 pairs at 2.55 Å and in half of the V1–V2 pairs at 2.56 Å.", "This is the lowest state found from 43 collinear starts. The list's distances and energies, per V or Cr atom, are from rougher runs with fewer k-points, on one structure close to the final one. With the two compared states relaxed and with the full k-points, this state lies 23 meV per V or Cr atom below the state that parallel spins led to. Some spins of a parallel start turned over by themselves, so there is no relaxed parallel state to compare with."]}}